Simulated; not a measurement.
{"formula": "Li4Ta3NbO12", "space_group": "R3", "property": "electric field gradients and quadrupole couplings", "method": {"name": "r²SCAN", "program": "dft", "known_error": "In our tests on 74 crystals, 83 quadrupole couplings of various elements lay typically 10% from the measured ones, and within 25% four times in five, though small ones can be far off."}, "notes": ["The gradients are for atoms at rest. Vzz is the tensor's principal value of largest size. A coupling is the size of eQVzz/h, for the isotope's tabulated quadrupole moment Q (Stone, IAEA, INDC(NDS)-0833, 2021). A site's number counts its element's sites in the structure's order.", "Spin–orbit coupling is left out, which can move the gradients at and beside Ta. In our tests it moved some heavy elements' by next to nothing, and Bi's in Bi₂Se₃ by over half.", "The remaining notes are on the crystal's structure and ground state.", "In a wide-gap oxide of Ti, V, Nb, Ta, Mo or W, the gap in r²SCAN is typically 0 to 15% below the measured edge of absorption, by our tests."], "caution": "Some of these results are doubtful; see the notes after them.", "values": {"sites": {"Li1": {"Vzz_1e21_V_per_m2": 0.094, "asymmetry": 0.0, "isotope": "7Li", "quadrupole_coupling_size_MHz": 0.09, "highest_NQR_line_MHz": 0.045}, "Li2": {"Vzz_1e21_V_per_m2": 0.073, "asymmetry": 0.0, "isotope": "7Li", "quadrupole_coupling_size_MHz": 0.07, "highest_NQR_line_MHz": 0.035}, "Li3": {"Vzz_1e21_V_per_m2": 0.073, "asymmetry": 0.0, "isotope": "7Li", "quadrupole_coupling_size_MHz": 0.071, "highest_NQR_line_MHz": 0.035}, "Li4": {"Vzz_1e21_V_per_m2": 0.068, "asymmetry": 0.0, "isotope": "7Li", "quadrupole_coupling_size_MHz": 0.066, "highest_NQR_line_MHz": 0.033}, "Ta1": {"Vzz_1e21_V_per_m2": 5.33, "asymmetry": 0.0, "isotope": "181Ta", "quadrupole_coupling_size_MHz": 408, "highest_NQR_line_MHz": 87.5}, "Ta2": {"Vzz_1e21_V_per_m2": 5.43, "asymmetry": 0.0, "isotope": "181Ta", "quadrupole_coupling_size_MHz": 416, "highest_NQR_line_MHz": 89.1}, "Ta3": {"Vzz_1e21_V_per_m2": 5.62, "asymmetry": 0.0, "isotope": "181Ta", "quadrupole_coupling_size_MHz": 431, "highest_NQR_line_MHz": 92.3}, "Nb": {"Vzz_1e21_V_per_m2": 1.61, "asymmetry": 0.0, "Vzz_axis": "along c", "isotope": "93Nb", "quadrupole_coupling_size_MHz": 12.5, "highest_NQR_line_MHz": 2.08}, "O1": {"Vzz_1e21_V_per_m2": 1.97, "asymmetry": 0.76, "isotope": "17O", "quadrupole_coupling_size_MHz": 1.22, "highest_NQR_line_MHz": 0.336}, "O2": {"Vzz_1e21_V_per_m2": 2.13, "asymmetry": 0.72, "isotope": "17O", "quadrupole_coupling_size_MHz": 1.32, "highest_NQR_line_MHz": 0.366}, "O3": {"Vzz_1e21_V_per_m2": 2.01, "asymmetry": 0.85, "isotope": "17O", "quadrupole_coupling_size_MHz": 1.24, "highest_NQR_line_MHz": 0.337}, "O4": {"Vzz_1e21_V_per_m2": 2.14, "asymmetry": 0.7, "isotope": "17O", "quadrupole_coupling_size_MHz": 1.33, "highest_NQR_line_MHz": 0.369}}}, "structure": {"cell": {"a": 5.136, "c": 27.638}, "sites": [["Li", "3a", 0, 0, 0], ["Li", "3a", 0, 0, 0.2489], ["Li", "3a", 0, 0, 0.4987], ["Li", "3a", 0, 0, 0.7482], ["Ta", "3a", 0, 0, 0.1405], ["Ta", "3a", 0, 0, 0.3905], ["Ta", "3a", 0, 0, 0.8904], ["Nb", "3a", 0, 0, 0.6402], ["O", "9b", 0.0459, 0.7025, 0.3567], ["O", "9b", 0.0469, 0.3439, 0.1067], ["O", "9b", 0.0469, 0.3436, 0.6066], ["O", "9b", 0.0471, 0.703, 0.8567]], "relaxed_in": "r²SCAN", "starting_structure": "an ordered model of a disordered alloy, made by putting other elements into a structure from the Materials Project or the Crystallography Open Database and relaxing it with the learned potential PET-OMat"}, "ground_state": {"method": "r²SCAN", "program": "dft", "energy_above_hull_meV_per_atom": 1, "magnetic_order": "none"}, "notes_on_the_results": {"notes": ["By Löwdin's projections, Nb's d orbitals hold 3.02 electrons, and dxy + dx²−y² − (dxz + dyz)/2 − dz² is 0.00, with z along the axis of Vzz. These counts move charge from anions to cations, so they compare only between sites with like neighbours, and to about 0.03 electron. A positive imbalance makes Vzz more positive, but uneven p orbitals, which aren't counted, often outweigh it.", "Where the asymmetry is near 1, Vzz's sign and axis say little."]}, "run_times": {"this_property": ["r²SCAN single point with electric field gradients (20 atoms, 242 k-points): 11 s on 16 vCPUs (AMD EPYC).", "r²SCAN single point (20 atoms, 242 k-points): 12 s on 16 vCPUs (AMD EPYC).", "Together these used 6.1 vCPU-minutes."]}}